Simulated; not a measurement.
{"formula": "ScNiRh4Ga2", "space_group": "P4/mmm", "property": "plasma frequency and Fermi velocity", "method": {"name": "r²SCAN", "program": "The DFT code and BoltzTraP2 26.3.1", "known_error": "In our tests on 28 metals, its plasma frequencies missed the measured ones by 13% in the median and were mostly too high, most of all in the magnets Fe and FeSn, at 1.7 and 2.6 times the measured."}, "notes": ["BoltzTraP2 interpolated the bands from 3968 irreducible k-points. The sums over the Fermi surface are at 300 K, without spin–orbit coupling. The plasma frequency is Drude's, unscreened. All electrons are taken to have one mean free path λ, which isn't calculated. Correlations that make electrons heavier are left out.", "These are the figures of the magnetic order that is given, and can change much with that order.", "The remaining notes are on the crystal's structure and ground state.", "r²SCAN can give a metal moments that are too large, or that the real one lacks, and can choose the wrong order."], "caution": "Some of these results are doubtful; see the notes after them.", "values": {"plasma_frequency_eV": 1.23, "rms_fermi_velocity_1e5_m_per_s": 1.98, "resistivity_times_mean_free_path_1e-16_ohm_m2": 73.7, "lowest_plasma_frequency_eV": 1.14, "highest_plasma_frequency_eV": 1.39, "resistivity_times_mean_free_path_along_best_axis_1e-16_ohm_m2": 58.8, "resistivity_times_mean_free_path_along_worst_axis_1e-16_ohm_m2": 84.4}, "structure": {"cell": {"a": 4.268, "c": 6.082}, "sites": [["Sc", "1a", 0, 0, 0], ["Ni", "1d", 0.5, 0.5, 0.5], ["Rh", "4i", 0, 0.5, 0.2639], ["Ga", "1b", 0, 0, 0.5], ["Ga", "1c", 0.5, 0.5, 0]], "relaxed_in": "r²SCAN", "starting_structure": "a calculated one from the Open Quantum Materials Database"}, "ground_state": {"method": "r²SCAN", "program": "dft", "energy_above_hull_meV_per_atom": 0, "magnetic_order": "antiferromagnetic"}, "notes_on_the_results": {"notes": ["The plasma frequency is 1.14 eV in the ab plane and 1.39 along c, with a root mean square of 1.23. On their own k-mesh, these sums have 0.20 states per eV and atom at the Fermi level.", "The resistivity times λ is 84.4 × 10⁻¹⁶ Ω m² in the ab plane and 58.8 along c, with a harmonic mean of 73.7.", "In this method it has few carriers, whose number rests on a slight overlap of the bands, so these figures are only rough."]}, "run_times": {"this_property": ["r²SCAN single point with band energies, 25 runs (16 atoms, 384 k-points, spin-polarised): from 25 s (bands at 45 k-points) to 77 s (bands at 320 k-points) on 16 vCPUs (AMD EPYC), summing to 22 min.", "BoltzTraP2, band interpolation and Boltzmann transport, 5 runs (16 atoms, 24 bands): from 6 s (45 irreducible k-points) to 27 s (1,524 irreducible k-points) on 4 vCPUs, summing to 57 s.", "BoltzTraP2, band interpolation and Boltzmann transport (16 atoms, 24 bands, 3,968 irreducible k-points): 1.7 min on 32 vCPUs (AMD EPYC).", "Together these used 6.8 vCPU-hours."]}}